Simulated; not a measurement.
{"formula": "BaLaFeO4", "space_group": "I4mm", "property": "band gap and magnetic moments under pressure", "method": {"name": "r²SCAN+U (U = 2.5 eV on Fe), from cells of slightly less and more volume with the shape and atoms relaxed, at 0 K", "program": "dft", "known_error": "In our tests of r²SCAN on nine mostly stiff crystals without moments, the gap's dE/d ln V was on average 1.0 eV from the measured one and its dE/dP 7 meV per GPa, though a soft crystal's error per GPa can be many times that, and those tests say nothing of a magnet's slopes."}, "notes": ["The remaining notes are on the crystal's structure and ground state.", "In our tests on oxides, the gap in r²SCAN with a U missed measured ones by 0.5 eV on average, and was about as often too wide as too narrow.", "r²SCAN+U can choose the wrong magnetic order, or give one to a crystal that really has none."], "structure": {"cell": {"a": 3.951, "c": 12.967}, "sites": [["Ba", "2a", 0, 0, 0], ["La", "2a", 0, 0, 0.2842], ["Fe", "2a", 0, 0, 0.6465], ["O", "2a", 0, 0, 0.4681], ["O", "2a", 0, 0, 0.8045], ["O", "4b", 0, 0.5, 0.1546]], "relaxed_in": "r²SCAN+U (U = 2.5 eV on Fe)", "starting_structure": "a calculated one from the Materials Project"}, "values": {"gap_slope_with_pressure_meV_per_GPa": null, "gap_slope_with_log_volume_eV": null, "least_direct_gap_slope_with_log_volume_eV": null, "log_moment_slope_with_log_volume": null, "hydrostatic_bulk_modulus_GPa": null}, "ground_state": {"method": "r²SCAN+U", "program": "dft", "energy_above_hull_meV_per_atom": 33, "band_gap_eV": 2.57, "magnetic_order": "antiferromagnetic"}, "notes_on_the_results": {"notes": ["Under pressure the cell's shape doesn't follow smoothly, so the numbers that follow may be far off, and don't count as results. With 2% less and more volume (steps of 0.02 in ln V), and the shape and atoms relaxed, in the same magnetic order, the pressure changes by +2.70 and −1.85 GPa, which is a bulk modulus of 114 GPa. Each 1% of volume changes a by 0.27% and c by 0.46%. The r²SCAN+U gap changes by +13 meV when squeezed and by −4 meV when stretched. Those make no single slope. The squeezed side alone gives a dE/d ln V of −0.66 eV and the stretched side −0.18, and neither counts as a result. The least direct gap changes by +13 meV when squeezed and by −4 meV when stretched. Those make no single slope. The squeezed side alone gives a dE/d ln V of −0.66 eV and the stretched side −0.18, and neither counts as a result. The integral of the spin density's size, which is 0.65 μB per atom, changes by −0.14% when squeezed and by +0.11% when stretched, so d ln m/d ln V is 0.06.", "The remaining notes are on the crystal's structure and ground state.", "Another structure of this formula, one built by analogy with a form of BaLaGaO₄, in space group P2_12_12_1, lies 26 meV per atom below the crystal."]}, "run_times": {"this_property": ["r²SCAN+U relaxation in a fixed cell, 8 runs (14 atoms, 200 k-points, spin-polarised): from 11 s (3 steps) to 40 s (6 steps) on 16 vCPUs, summing to 4.1 min.", "r²SCAN+U single point with band energies, 3 runs (14 atoms, 200 k-points, spin-polarised): from 17 s to 27 s (both of those: bands at 47 k-points) on 16 vCPUs (Intel Xeon), summing to 63 s.", "Together these used 82 vCPU-minutes."]}}